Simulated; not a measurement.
{"formula": "HfTiAu2", "space_group": "P4mm", "property": "Bader charges", "method": {"name": "r²SCAN, with Bader's analysis of the density", "program": "our DFT code", "known_error": "In our tests on over 100 crystals, our DFT code's and VASP's mean charges of an element differed by 0.01 e in the median, and by about 0.3 e at most, in perchlorates, where our DFT code's match a calculation with all the electrons."}, "notes": ["A Bader charge is not an oxidation state: in a salt it's usually smaller, and in an alloy it also counts how the atoms share the space.", "Our own script averages the atoms' charges, and gives any maximum of the density on a bond between two like atoms of a non-metal or metalloid to those atoms.", "Electrons between the atoms, as in an electride, count as an atom's unless the density has a maximum there.", "The values leave out spin–orbit coupling."], "caution": "The crystal's structure or ground state is in some doubt; see the notes after the results.", "values": {"mean_charges_e": {"Hf": 1.02, "Ti": 1.07, "Au": -1.05}, "mean_basin_volumes_Å3": {"Hf": 16.8, "Ti": 12.2, "Au": 21.7}}, "structure": {"cell": {"a": 3.423, "c": 6.181}, "sites": [["Hf", "1a", 0, 0, 0], ["Ti", "1b", 0.5, 0.5, 0.2857], ["Au", "1a", 0, 0, 0.4973], ["Au", "1b", 0.5, 0.5, 0.7627]], "relaxed_in": "r²SCAN", "starting_structure": "a calculated one from the Open Quantum Materials Database"}, "ground_state": {"method": "r²SCAN", "program": "our DFT code", "energy_above_hull_meV_per_atom": 14, "magnetic_order": "antiferromagnetic", "kind_of_order_is_decided_in_this_method": false}, "notes_on_the_results": {"notes": ["The remaining notes are on the crystal's structure and ground state.", "The magnetic order is undecided, since the lowest states are too close to rank with confidence. Only some starts reach its moments, and DFT often gives such a metal moments that the real one lacks, so this one's may not be real."]}, "run_times": {"this_property": ["Our DFT code, r²SCAN single point with Bader charges (8 atoms, 1,568 k-points, spin-polarised): 60 s on 16 vCPUs (AMD EPYC)."]}}